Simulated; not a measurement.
{"formula": "Sb2S3", "space_group": "Pnma", "property": "core-level binding energy in X-ray photoemission", "of": {"line": "S 2p3/2"}, "method": {"name": "HSE06 without the valence electrons' spin–orbit coupling, with a core electron taken out of one atom in a supercell of 60 atoms, and the valence electrons relaxed (ΔSCF)", "program": "our DFT code", "known_error": "In our tests without moments, this calculation in HSE06 missed 25 measured lines of B to Ti by 0.45 eV on average, mostly on the low side."}, "notes": ["The hole leaves the supercell charged. Our DFT code adds 0.16 eV for its periodic images, with the electrons' permittivity of 7.8 to 13.6 that it gives in r²SCAN.", "Counted from the valence band's top, an energy tells as much of that top as of the atom's charge, and a spectrum that is counted from the Fermi level would lie higher.", "The sites of S are numbered as the structure lists them, and a value without a site is the mean over its atoms.", "The energies are the calculation's own, with no measured line to set their scale. In the supercell, our DFT code's search for a lower state of the electrons was off. Satellites, vibrations and surfaces are left out.", "The remaining notes are on the crystal's structure and ground state.", "The gap in r²SCAN+rVV10 is typically 20 to 30% too narrow, by our tests."], "caution": "The crystal's structure or ground state is in some doubt; see the notes after the results.", "structure": {"cell": {"a": 11.472, "b": 3.841, "c": 11.215}, "sites": [["Sb", "4c", 0.029, 0.25, 0.1734], ["Sb", "4c", 0.3525, 0.25, 0.9652], ["S", "4c", 0.0496, 0.25, 0.6224], ["S", "4c", 0.2048, 0.25, 0.3092], ["S", "4c", 0.376, 0.25, 0.5607]], "relaxed_in": "r²SCAN+rVV10", "starting_structure": "a measured one from the Crystallography Open Database"}, "values": {"binding_energy_from_the_valence_band_top_eV": 160.33, "binding_energy_from_the_valence_band_top_by_site_eV": {"S1": 160.34, "S2": 160.35, "S3": 160.3}, "counted_from": "the valence band's top"}, "ground_state": {"method": "r²SCAN+rVV10", "program": "our DFT code", "energy_above_hull_meV_per_atom": 0, "magnetic_order": "none"}, "notes_on_the_results": {"notes": ["The same calculation in plain r²SCAN gives a mean of 162.58 eV. Part of that difference is the core's own, and alike in all of the element's crystals.", "The remaining notes are on the crystal's structure and ground state.", "Only estimates put some other structures of this formula higher, so one may still be lower. They rest partly on a stored DFT result in ABINIT's r²SCAN, shifted by a fit to the scale of our DFT code's r²SCAN+rVV10, and partly on a structure that a learned potential relaxed, and DFT didn't."]}, "run_times": {"this_property": ["Our DFT code, HSE06 single point (20 atoms, 24 k-points): 22 s on 16 vCPUs (AMD EPYC).", "Our DFT code, r²SCAN DFPT permittivity and Born charges with their ground state (20 atoms, 40 k-points, further k-points of its own for the field's response): 82 s on 16 vCPUs (AMD EPYC).", "pydefect, image-charge correction: 1 s on 4 vCPUs (Intel Xeon).", "Our DFT code, HSE06 ΔSCF core-level binding energy from a ground state and a spin-polarised core-hole run, 3 runs (60 atoms, 8 k-points): 49 to 81 min each on 32 vCPUs (Intel Xeon), summing to 3.3 h.", "Our DFT code, r²SCAN+rVV10 single point (20 atoms, 24 k-points): 6 s on 4 vCPUs (AMD EPYC).", "Our DFT code, r²SCAN single point (20 atoms, 24 k-points): 6 s on 4 vCPUs (AMD EPYC).", "Our DFT code, r²SCAN ΔSCF core-level binding energy from a ground state and a spin-polarised core-hole run, 3 runs (60 atoms, 8 k-points): 74 to 79 s each on 16 vCPUs (AMD EPYC), summing to 3.9 min.", "Together these used 106 vCPU-hours."]}}